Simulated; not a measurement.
{"formula": "BaSr3Sn2", "space_group": "Pmc2_1", "property": "band gap", "method": {"name": "HSE06, without phonons or spin–orbit coupling, but for the values that name the coupling", "program": "dft"}, "notes": ["The change that spin–orbit coupling makes to the gap is from HSE06 made self-consistent with it."], "values": {"band_gap_eV": 0.59, "gap_type": "direct", "valence_top_at": "Γ", "conduction_bottom_at": "Γ", "least_direct_gap_eV": 0.59, "band_gap_with_spin_orbit_eV": 0.54, "least_direct_gap_with_spin_orbit_eV": 0.54}, "structure": {"cell": {"a": 5.43, "b": 10.134, "c": 8.721}, "sites": [["Ba", "2a", 0, 0.07, 0], ["Sr", "2a", 0, 0.3279, 0.3704], ["Sr", "2b", 0.5, 0.178, 0.6709], ["Sr", "2b", 0.5, 0.4281, 0.0436], ["Sn", "2a", 0, 0.358, 0.7614], ["Sn", "2b", 0.5, 0.147, 0.2781]], "relaxed_in": "r²SCAN", "starting_structure": "a calculated one from the Alexandria database"}, "ground_state": {"method": "r²SCAN", "program": "dft", "energy_above_hull_meV_per_atom": 4, "band_gap_eV": 0.45, "band_gap_with_spin_orbit_eV": 0.43, "magnetic_order": "none"}, "notes_on_the_results": {"on_the_method": {"known_error": "In our tests on 27 semiconductors to which it gave under 1 eV, HSE06 missed the measured gap by 0.2 eV on average."}}, "run_times": {"this_property": ["HSE06 single point with band energies (12 atoms, 45 k-points, bands at 9 k-points): 32 s on 32 vCPUs (AMD EPYC).", "HSE06 single point (12 atoms, 12 k-points): 16 s on 16 vCPUs (AMD EPYC).", "HSE06+SOC single point (12 atoms, 12 k-points): 62 s on 16 vCPUs (AMD EPYC).", "Together these used 38 vCPU-minutes."]}}